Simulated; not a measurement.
{"formula": "MnWO4", "space_group": "P2/c", "property": "the optical frequencies, with the atoms that move in each", "method": {"name": "lattice dynamics at Γ, starting from the crystal as relaxed in MS2", "program": "VASP 6.6.1", "run_in": "MS2", "as_run": ["VASP calculated the vibrations at Γ from displacements in MS2, for the relaxed crystal, in its magnetic order."], "in_general": "The harmonic frequencies at the zone centre of the primitive cell are calculated in the ground state's own method and magnetic order, for a metal or an insulator. They leave out the longitudinal shift, anharmonicity and the rest of the zone, so they can't show that a crystal is stable. Against 15 or more crystals' measurements, r²SCAN's and HSE06's highest frequency was typically 2 or 3% off, more if soft. Our DFT code gives the force constants, or VASP the forces on displaced atoms, from which our own scripts take them. The scripts impose the crystal's symmetry and the acoustic sum rule, and find the modes."}, "notes": ["VASP calculated the vibrations at Γ from displacements in MS2, for the relaxed crystal, in its magnetic order."], "values": {"lowest_optical_vibration_at_Γ_in_cm⁻¹": 93, "highest_vibration_at_Γ_without_the_longitudinal_shift_in_cm⁻¹": 823}, "structure": {"cell": {"a": 4.765, "b": 5.735, "c": 4.978, "beta": 91.22}, "sites": [["Mn", "2e", 0, 0.1786, 0.25], ["W", "2f", 0.5, 0.6783, 0.25], ["O", "4g", 0.2445, 0.1252, 0.6022], ["O", "4g", 0.2862, 0.3954, 0.0601]], "relaxed_in": "MS2", "starting_structure": "a measured one from the Crystallography Open Database"}, "notes_on_the_results": {"notes": ["Optical vibrations at Γ in cm⁻¹, each with the element that has the largest share of its kinetic energy: 93 (82% W), 128 (58% W), 155 (47% O), 162 (58% Mn), 173 (83% O), 178 (81% Mn), 182 (67% Mn), 197 (69% Mn), 215 (64% Mn), 240 (84% O), 267 (96% O), 270 (72% O), 279 (45% O), 289 (59% O), 299 (72% O), 309 (98% O), 332 (98% O), 334 (88% O), 365 (90% O), 391 (97% O), 418 (99% O), 445 (97% O), 471 (96% O), 498 (99% O), 534 (100% O), 540 (89% O), 645 (95% O), 647 (97% O), 677 (97% O), 738 (90% O), 754 (92% O), 816 (99% O), 823 (96% O). In a polar crystal these are the transverse frequencies.", "Each element's frequency in cm⁻¹, if one of its atoms moved in every primitive cell, all in step, with the other atoms held, as a root mean square over sites and directions: Mn 200, W 247 and O 495. The root mean square of all the frequencies at Γ, with the three acoustic ones as zero, is 424 cm⁻¹."]}, "run_times": {"this_calculation": ["VASP, MS2 forces in one displaced cell for Γ phonons, 20 runs (24 atoms, 75 k-points, spin-polarised): 24 min to 2.6 h each on 16 vCPUs, summing to 14 h."]}}